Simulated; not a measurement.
{"formula": "Mo2(PO4)3", "space_group": "P1", "property": "magnetic ordering temperature, exchange couplings and magnons", "method": {"name": "r²SCAN+U (U = 2.7 eV on Mo) fit to collinear orders' energies, with a classical Monte Carlo", "program": "The DFT code and UppASD 6.0.2", "known_error": "On oxides and fluorides with a U it was mostly too low, and came within a quarter of the measured ordering temperature for 7 of 9 in our first test but only 1 of 11 in a second, where it gave 0.1 to 2 times the measured one, and it was far too high for a ferromagnetic iodide."}, "notes": ["The couplings are from the energies of collinear orders, with the relaxed crystal held. 99 runs were made, in cells of up to 68 atoms. The k-meshes have 24 to 48 points.", "The Curie–Weiss temperature is much rougher than an ordering temperature, and can have the wrong sign where couplings compete.", "A coupling's neighbours are the number of such pairs that an atom of its first site has, on average.", "With a U the couplings and magnons may still be too strong. Classical spins order too low, which can hide that in the temperature.", "An element's sites are numbered as they come in the structure.", "The remaining notes are on the crystal's structure and ground state.", "The gap in r²SCAN+U may be too narrow, but a U on Mo or W can also open a gap in a crystal that is really a metal.", "r²SCAN+U can choose the wrong magnetic order, or give one to a crystal that really has none."], "caution": "The crystal's structure or ground state is in some doubt; see the notes after the results.", "structure": {"cell": {"a": 8.642, "b": 8.667, "c": 8.885, "alpha": 60.79, "beta": 89.84, "gamma": 59.97}, "sites": [["Mo", "1a", 0, 0, 0], ["Mo", "1a", 0.2064, 0.5708, 0.6446], ["Mo", "1a", 0.4997, 0.9951, 0.5023], ["Mo", "1a", 0.7067, 0.5722, 0.1505], ["P", "1a", 0.1041, 0.5014, 0.3269], ["P", "1a", 0.3198, 0.7801, 0.8282], ["P", "1a", 0.3871, 0.7883, 0.3208], ["P", "1a", 0.6062, 0.0656, 0.8249], ["P", "1a", 0.8201, 0.0717, 0.3267], ["P", "1a", 0.885, 0.5022, 0.82], ["O", "1a", 0.0629, 0.5006, 0.809], ["O", "1a", 0.0647, 0.7152, 0.1586], ["O", "1a", 0.1035, 0.5133, 0.4934], ["O", "1a", 0.129, 0.9249, 0.8412], ["O", "1a", 0.2353, 0.9173, 0.1399], ["O", "1a", 0.2888, 0.3204, 0.3484], ["O", "1a", 0.3024, 0.6294, 0.7975], ["O", "1a", 0.3514, 0.9284, 0.6674], ["O", "1a", 0.342, 0.6522, 0.4769], ["O", "1a", 0.3897, 0.9496, 0.3456], ["O", "1a", 0.4197, 0.2834, 0.7715], ["O", "1a", 0.478, 0.6399, 1.0067], ["O", "1a", 0.5758, 0.6332, 0.3167], ["O", "1a", 0.6026, 0.0382, 0.6691], ["O", "1a", 0.6152, 0.8909, 0.9972], ["O", "1a", 0.6477, 0.0655, 0.3449], ["O", "1a", 0.7226, 0.6749, 0.6447], ["O", "1a", 0.7673, 0.0868, 0.85], ["O", "1a", 0.7983, 0.2564, 0.3231], ["O", "1a", 0.859, 0.0737, 0.1586], ["O", "1a", 0.8385, 0.5092, 0.9817], ["O", "1a", 0.9364, 0.2827, 0.8582], ["O", "1a", 0.9421, 0.4864, 0.2912], ["O", "1a", 0.9923, 0.8607, 0.4997]], "relaxed_in": "r²SCAN+U (U = 2.7 eV on Mo)", "starting_structure": "a calculated one from the Materials Project"}, "values": {"curie_temperature_K": 55, "mean_field_temperature_K": 74, "curie_weiss_temperature_K": 62, "model_keeps_the_order": true, "magnon_bandwidth_meV": 52, "spin_wave_stiffness_meV_Å2": 115, "exchange_stiffness_pJ_per_m": 0.58, "mean_spins_with_what_they_induce_μB": {"Mo1": 1.0, "Mo2": 1.0, "Mo3": 2.0, "Mo4": 2.0}, "chief_couplings": [{"pair": "Mo1–Mo2", "distance_Å": 4.74, "neighbours": 1, "J_meV": 3.29}, {"pair": "Mo1–Mo2", "distance_Å": 5.58, "neighbours": 1, "J_meV": 0.67}, {"pair": "Mo1–Mo2", "distance_Å": 5.64, "neighbours": 1, "J_meV": 0.78}, {"pair": "Mo1–Mo2", "distance_Å": 5.69, "neighbours": 1, "J_meV": 0.7}, {"pair": "Mo3–Mo4", "distance_Å": 4.76, "neighbours": 1, "J_meV": 1.92}, {"pair": "Mo3–Mo4", "distance_Å": 5.57, "neighbours": 1, "J_meV": 0.93}, {"pair": "Mo3–Mo4", "distance_Å": 5.63, "neighbours": 1, "J_meV": 0.76}, {"pair": "Mo3–Mo4", "distance_Å": 5.68, "neighbours": 1, "J_meV": 0.82}, {"pair": "Mo1–Mo4", "distance_Å": 5.04, "neighbours": 1, "J_meV": 1.91}, {"pair": "Mo1–Mo4", "distance_Å": 5.15, "neighbours": 1, "J_meV": 4.1}, {"pair": "Mo1–Mo4", "distance_Å": 5.16, "neighbours": 1, "J_meV": 4.11}, {"pair": "Mo2–Mo3", "distance_Å": 5.04, "neighbours": 1, "J_meV": 3.76}, {"pair": "Mo2–Mo3", "distance_Å": 5.13, "neighbours": 1, "J_meV": 3.53}, {"pair": "Mo2–Mo3", "distance_Å": 5.13, "neighbours": 1, "J_meV": 2.3}, {"pair": "Mo2–Mo4", "distance_Å": 6.16, "neighbours": 1, "J_meV": 0.84}, {"pair": "Mo2–Mo4", "distance_Å": 6.16, "neighbours": 1, "J_meV": 0.59}, {"pair": "Mo2–Mo4", "distance_Å": 6.21, "neighbours": 1, "J_meV": 1.05}, {"pair": "Mo2–Mo4", "distance_Å": 6.21, "neighbours": 1, "J_meV": 0.88}, {"pair": "Mo2–Mo4", "distance_Å": 6.21, "neighbours": 1, "J_meV": 0.56}, {"pair": "Mo2–Mo4", "distance_Å": 6.25, "neighbours": 1, "J_meV": 0.24}, {"pair": "Mo1–Mo3", "distance_Å": 6.18, "neighbours": 1, "J_meV": 0.79}, {"pair": "Mo1–Mo3", "distance_Å": 6.18, "neighbours": 1, "J_meV": 0.77}, {"pair": "Mo1–Mo3", "distance_Å": 6.18, "neighbours": 1, "J_meV": 0.34}, {"pair": "Mo1–Mo3", "distance_Å": 6.21, "neighbours": 1, "J_meV": 0.7}, {"pair": "Mo1–Mo3", "distance_Å": 6.22, "neighbours": 1, "J_meV": 0.78}, {"pair": "Mo1–Mo3", "distance_Å": 6.24, "neighbours": 1, "J_meV": 0.67}, {"pair": "Mo2–Mo2", "distance_Å": 8.64, "neighbours": 2, "J_meV": 0.11}, {"pair": "Mo3–Mo3", "distance_Å": 8.65, "neighbours": 2, "J_meV": 0.12}, {"pair": "Mo4–Mo4", "distance_Å": 8.67, "neighbours": 2, "J_meV": 0.11}, {"pair": "Mo1–Mo1", "distance_Å": 8.88, "neighbours": 2, "J_meV": 0.07}]}, "ground_state": {"method": "r²SCAN+U", "program": "dft", "energy_above_hull_meV_per_atom": 16, "magnetic_order": "ferromagnetic"}, "notes_on_the_results": {"notes": ["They are fitted to E = −Σ J e·e over pairs of unit vectors, so a positive J favours parallel spins. There are 52 couplings, out to 8.9 Å, which take in those of longer bonds. Of the couplings, 22 are too small to tell from none, and taken as none. The fit misses the energies by 0.04 meV per spin, where those energies span 15 meV per spin.", "All of one atom's couplings add up to: Mo1 +19.7, Mo2 +19.4, Mo3 +18.3, Mo4 +18.9 meV.", "In the model this order is stable against every small turn, so no spiral, canting or other order lies lower.", "The magnons are from linear spin-wave theory without anisotropy. Their stiffness is the geometric mean of three principal values that run from 80 to 150 meV Å².", "With the same couplings, quantum spins that all had one S would have mean-field and Curie–Weiss temperatures (S + 1)/S times as large as these classical ones. But the model's moments differ in size, and if the real spins do too, no such factor holds.", "The remaining notes are on the crystal's structure and ground state.", "Another structure of this formula, one from the Materials Project in space group P2_1/c, lies 16 meV per atom below the crystal."]}, "run_times": {"this_property": ["r²SCAN+U single point, 99 runs (spin-polarised): from 35 s (34 atoms, 48 k-points) to 2.3 min (68 atoms, 24 k-points) on 16 vCPUs, summing to 1.8 h.", "UppASD, classical Heisenberg Monte Carlo temperature scan with the model's ground state and spin waves (4 spins and 30 couplings per cell, supercells of some thousands of spins): 16 s on 16 vCPUs (Intel Xeon).", "Together these used 29 vCPU-hours."]}}